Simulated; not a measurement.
{"formula": "Sr2IrPt3Ga4", "space_group": "P-4m2", "property": "plasma frequency and Fermi velocity", "method": {"name": "r²SCAN", "program": "The DFT code and BoltzTraP2 26.3.1", "known_error": "In our tests on 28 metals, its plasma frequencies missed the measured ones by 13% in the median and were mostly too high, most of all in the magnets Fe and FeSn, at 1.7 and 2.6 times the measured."}, "notes": ["BoltzTraP2 interpolated the bands from 115 irreducible k-points. The sums over the Fermi surface are at 300 K, without spin–orbit coupling. The plasma frequency is Drude's, unscreened. All electrons are taken to have one mean free path λ, which isn't calculated. Correlations that make electrons heavier are left out."], "values": {"plasma_frequency_eV": 3.98, "rms_fermi_velocity_1e5_m_per_s": 5.72, "resistivity_times_mean_free_path_1e-16_ohm_m2": 18.6, "lowest_plasma_frequency_eV": 3.22, "highest_plasma_frequency_eV": 4.31, "resistivity_times_mean_free_path_along_best_axis_1e-16_ohm_m2": 15.4, "resistivity_times_mean_free_path_along_worst_axis_1e-16_ohm_m2": 31.4}, "structure": {"cell": {"a": 4.319, "c": 10.417}, "sites": [["Sr", "2g", 0, 0.5, 0.2449], ["Ir", "1a", 0, 0, 0], ["Pt", "1b", 0.5, 0.5, 0], ["Pt", "2g", 0, 0.5, 0.6304], ["Ga", "1c", 0.5, 0.5, 0.5], ["Ga", "1d", 0, 0, 0.5], ["Ga", "2g", 0, 0.5, 0.8756]], "relaxed_in": "r²SCAN", "starting_structure": "a calculated one from the Alexandria database"}, "ground_state": {"method": "r²SCAN", "program": "dft", "energy_above_hull_meV_per_atom": 0, "magnetic_order": "none"}, "notes_on_the_results": {"notes": ["The plasma frequency is 4.31 eV in the ab plane and 3.22 along c, with a root mean square of 3.98. On their own k-mesh, these sums have 0.36 states per eV and atom at the Fermi level.", "The resistivity times λ is 15.4 × 10⁻¹⁶ Ω m² in the ab plane and 31.4 along c, with a harmonic mean of 18.6."]}, "run_times": {"this_property": ["r²SCAN single point with band energies (10 atoms, 256 k-points, bands at 50 k-points): 32 s on 4 vCPUs (AMD EPYC).", "r²SCAN single point with band energies, 2 runs (10 atoms, 256 k-points): 15 s (bands at 115 k-points) and 36 s (bands at 320 k-points) on 16 vCPUs (AMD EPYC).", "BoltzTraP2, band interpolation and Boltzmann transport, 2 runs (10 atoms, 10 bands): 7 s (115 irreducible k-points) and 8 s (50 irreducible k-points) on 4 vCPUs (AMD EPYC).", "Together these used 17 vCPU-minutes."]}}